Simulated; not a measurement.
{"material": "amorphous SiO₂/largely crystalline HfO₂ with an oxide layer of Ag", "family": "dipole layers between amorphous silica and largely crystalline hafnia", "design": {"dopant": "Ag", "codopant": null, "share": 50}, "added_cations_1e14_per_cm2": {"Ag": 7.26}, "method": "Learned potentials made this structure. NEP89 quenched the two films, and PET-MAD relaxed them, and then, with every mass set to 25 u, melted the middle of the stack at 5000 K, held it at 3200 K for 4.5 ps, cooled it to 1400 K in 9 ps and then to 100 K, and relaxed it. r²SCAN at 500 eV (PAW, Γ point, dipole correction) then relaxed it for up to 12 steps, towards 0.12 eV/Å. Atoms tagged 0 stayed where the potentials put them, and those tagged 2 moved as one body. The undoped stacks' and crystalline oxides' values were calculated beforehand in the DFT code, with the same PAW files. A threshold shift is the vacuum step of a blank, which is the same stack with a layer of HfO₂, less this stack's.", "check_against_measurements": "This method missed its check: for six elements, differences between mean shifts were 0.32 V off, where 0.25 was allowed and predicting no change gives 0.44. That supports a large change's direction, and not its size. The other quantities are unchecked. No measured shift was compared for Ag.", "limits": "There is no silicon channel, gate metal or fixed charge, and the layer was put at the interface by hand. The potentials have no explicit long-range electrostatics. PET-MAD's energies favour large dipoles more than r²SCAN's do, so it probably exaggerates differences between layers. The slab's free faces can set its gap. The melt's height is fixed by an assumed volume for each oxide, which the added thickness mostly repeats.", "note": "This is one small glass. Its step scatters from glass to glass by 0.6 to 1.2 V, depending on the layer, so only the mean of many is a prediction. A state's shares are as the DFT code divides it among the atoms, and another division would give other shares.", "zero_of_the_shifts": "The blank only adds HfO₂ to HfO₂, which should shift nothing, yet its vacuum step lies 0.26 ± 0.05 V from that of the stack with no layer, for an unknown cause. So the zero of these shifts is unsure by about that much, and those from the blank were mostly more negative than the measured ones.", "threshold_shift_of_all_cells_V": {"mean": -0.943, "standard_error": 0.082, "cells": 121, "mean_from_the_stack_with_no_layer": -0.669}, "r2SCAN": {"vacuum_step_hafnia_less_silica_eV": -0.638, "slab_gap_eV": 1.238, "highest_filled_state_shares": {"Si": 0.0, "O": 0.42, "Hf": 0.03, "Ag": 0.54}, "lowest_empty_state_shares": {"Si": 0.02, "O": 0.34, "Hf": 0.02, "Ag": 0.63}, "threshold_shift_V": -0.963, "largest_force_left_eV_per_angstrom": 0.061, "dopants": {"Ag": {"effective_coordination_number": 2.37, "oxygen_bond_angstrom": 2.222, "share_of_its_oxygens_on_Si": 0.21, "share_of_its_oxygens_on_Hf": 0.79}}, "Si_O_Si_bridges": 47, "oxygens_on_one_Si": 2, "O_O_bonds": 0}, "structure_from_the_learned_potentials": {"cell_angstrom": [10.5, 10.5, 29.0], "elements": "Si Si Si Si O Si O O O O O O O O Si O Si O O O O Si Si O Si O Si Si O Si O Si O O Si O O Si Si O Si O O O Si O Si O O O O O O O O Si O O O Si O O O O O O Si O O O Si O O O O Hf Hf Hf O O Hf O Hf O Hf O O Hf O O Hf Hf O O Hf Hf O O Hf Hf O O O O Hf O O Hf O Hf O O Hf O O O O O O O Hf O O O O Hf Hf O O O O O Hf Hf O O O O O O O O Hf Hf O Ag Ag O Ag Ag Ag O Ag O Ag Ag", "tags": "101101010100101010011001100100000010100100011100110111110010110101011110122222222111122111122121111111221112212121212212111211212211122212122222111111111111", "positions_angstrom": [[5.16, 10.092, 12.009], [0.029, 0.477, 6.488], [3.33, 1.844, 12.711], [1.408, 1.142, 10.18], [0.359, 4.674, 5.849], [9.328, 2.532, 11.252], [9.82, 3.483, 7.871], [8.688, 1.222, 12.008], [0.684, 6.24, 8.059], [6.79, 9.865, 12.19], [0.181, 1.954, 5.837], [3.672, 9.9, 8.14], [10.257, 7.611, 10.276], [10.15, 7.222, 5.86], [4.672, 3.869, 9.785], [7.643, 7.976, 5.938], [10.286, 6.214, 9.392], [6.54, 6.491, 7.736], [8.519, 3.264, 5.568], [4.839, 10.249, 10.439], [10.008, 6.439, 12.591], [5.299, 6.483, 8.748], [2.772, 0.63, 7.539], [2.495, 1.654, 14.053], [8.305, 10.151, 11.643], [7.267, 3.893, 7.79], [9.726, 9.904, 9.009], [2.992, 4.712, 11.973], [4.418, 3.445, 8.239], [9.18, 8.419, 6.364], [9.658, 9.838, 5.689], [4.358, 3.107, 6.669], [4.987, 6.878, 5.657], [2.139, 1.494, 8.767], [0.079, 4.999, 12.05], [1.559, 10.446, 6.697], [3.42, 6.303, 12.184], [0.732, 6.16, 6.428], [6.57, 6.749, 6.148], [5.312, 8.012, 9.28], [3.713, 6.039, 6.32], [9.44, 8.628, 7.984], [3.912, 6.239, 7.924], [5.441, 2.784, 10.614], [4.178, 9.133, 9.473], [3.758, 3.468, 12.743], [8.556, 4.02, 8.745], [9.779, 0.637, 7.933], [4.707, 0.933, 12.804], [9.399, 9.094, 12.329], [2.232, 6.563, 5.927], [0.251, 2.192, 10.598], [5.475, 5.333, 9.843], [1.482, 8.156, 12.342], [8.382, 3.135, 10.092], [10.432, 7.88, 11.892], [7.074, 5.351, 5.497], [8.817, 5.601, 9.068], [9.535, 3.761, 12.347], [9.993, 3.36, 6.26], [0.384, 5.145, 10.466], [2.481, 1.259, 11.41], [3.708, 4.437, 5.972], [0.597, 10.202, 9.928], [3.584, 1.677, 6.58], [1.513, 4.626, 12.668], [7.146, 3.866, 6.166], [3.186, 4.318, 10.421], [3.007, 8.325, 10.298], [8.465, 9.99, 10.038], [3.044, 7.879, 11.867], [5.812, 2.971, 5.935], [5.995, 2.954, 17.755], [0.713, 6.628, 23.45], [7.717, 6.628, 23.443], [4.216, 0.009, 21.972], [5.965, 2.674, 23.073], [7.716, 0.011, 21.974], [5.966, 4.144, 21.68], [9.468, 6.673, 21.487], [9.465, 2.673, 23.079], [7.112, 8.09, 18.609], [0.67, 10.01, 17.802], [7.562, 5.479, 19.752], [2.186, 2.118, 15.952], [5.967, 6.672, 21.487], [9.466, 4.145, 21.689], [4.237, 4.106, 17.983], [9.7, 8.686, 17.781], [4.156, 0.247, 19.857], [7.483, 4.287, 18.102], [7.716, 5.259, 21.97], [7.712, 3.821, 23.5], [0.78, 0.298, 19.71], [0.716, 5.261, 21.975], [4.045, 9.522, 17.977], [2.032, 8.551, 18.359], [0.872, 3.564, 16.09], [0.861, 4.259, 18.146], [2.557, 6.824, 19.33], [4.328, 7.996, 19.273], [3.972, 8.61, 16.244], [2.462, 1.425, 21.49], [2.465, 9.397, 21.689], [9.402, 1.915, 19.448], [3.896, 3.514, 15.998], [5.884, 0.075, 17.848], [0.714, 0.011, 21.976], [5.968, 1.421, 21.49], [5.944, 6.763, 19.406], [2.462, 6.676, 21.492], [0.869, 5.634, 19.713], [4.216, 5.26, 21.971], [4.149, 5.483, 19.832], [4.217, 6.626, 23.445], [9.364, 0.766, 17.833], [9.465, 9.396, 21.684], [4.216, 3.819, 23.498], [7.608, 2.792, 19.607], [5.966, 9.394, 21.683], [5.962, 1.522, 19.342], [5.744, 5.557, 17.789], [7.722, 0.252, 19.799], [0.715, 1.379, 23.45], [0.884, 0.505, 16.036], [7.888, 9.724, 17.838], [2.466, 2.673, 23.076], [0.744, 2.851, 19.638], [7.714, 9.07, 23.5], [0.712, 9.071, 23.501], [2.729, 0.589, 17.669], [2.438, 3.018, 17.933], [2.538, 1.652, 19.464], [2.464, 7.924, 23.077], [4.216, 9.068, 23.499], [0.716, 3.821, 23.503], [9.422, 3.718, 18.084], [7.716, 1.378, 23.449], [7.711, 4.914, 16.042], [4.215, 1.377, 23.445], [2.466, 4.146, 21.687], [9.465, 1.424, 21.493], [5.966, 7.922, 23.073], [9.465, 7.922, 23.073], [2.571, 5.584, 17.72], [5.817, 8.921, 15.342], [9.487, 4.054, 15.225], [4.234, 8.81, 12.549], [3.889, 6.457, 15.86], [6.38, 3.316, 12.467], [5.781, 4.265, 15.303], [4.277, 2.769, 19.567], [7.884, 7.059, 15.893], [7.844, 9.284, 15.803], [9.625, 10.284, 15.029], [9.589, 7.24, 19.353]]}, "structure_after_r2SCAN": {"cell_angstrom": [10.5, 10.5, 29.0], "elements": "Si Si Si Si O Si O O O O O O O O Si O Si O O O O Si Si O Si O Si Si O Si O Si O O Si O O Si Si O Si O O O Si O Si O O O O O O O O Si O O O Si O O O O O O Si O O O Si O O O O Hf Hf Hf O O Hf O Hf O Hf O O Hf O O Hf Hf O O Hf Hf O O Hf Hf O O O O Hf O O Hf O Hf O O Hf O O O O O O O Hf O O O O Hf Hf O O O O O Hf Hf O O O O O O O O Hf Hf O Ag Ag O Ag Ag Ag O Ag O Ag Ag", "tags": "101101010100101010011001100100000010100100011100110111110010110101011110122222222111122111122121111111221112212121212212111211212211122212122222111111111111", "positions_angstrom": [[5.123, 10.045, 12.015], [0.029, 0.477, 6.488], [3.19, 1.698, 12.705], [1.387, 1.105, 10.149], [0.359, 4.674, 5.849], [9.314, 2.499, 11.227], [9.82, 3.483, 7.871], [8.66, 1.198, 11.975], [0.684, 6.24, 8.059], [6.759, 9.86, 12.158], [0.181, 1.954, 5.837], [3.672, 9.9, 8.14], [10.261, 7.589, 10.256], [10.15, 7.222, 5.86], [4.679, 3.856, 9.794], [7.643, 7.976, 5.938], [10.292, 6.194, 9.393], [6.54, 6.491, 7.736], [8.519, 3.264, 5.568], [4.806, 10.229, 10.449], [9.967, 6.41, 12.568], [5.299, 6.483, 8.748], [2.772, 0.63, 7.539], [2.161, 1.387, 13.872], [8.277, 10.129, 11.612], [7.267, 3.893, 7.79], [9.726, 9.904, 9.009], [2.941, 4.627, 11.967], [4.418, 3.445, 8.239], [9.18, 8.419, 6.364], [9.658, 9.838, 5.689], [4.358, 3.107, 6.669], [4.987, 6.878, 5.657], [2.139, 1.494, 8.767], [0.046, 4.975, 12.044], [1.559, 10.446, 6.697], [3.378, 6.227, 12.134], [0.732, 6.16, 6.428], [6.57, 6.749, 6.148], [5.314, 8.013, 9.274], [3.713, 6.039, 6.32], [9.44, 8.628, 7.984], [3.912, 6.239, 7.924], [5.47, 2.806, 10.652], [4.163, 9.117, 9.471], [3.625, 3.323, 12.748], [8.556, 4.02, 8.745], [9.779, 0.637, 7.933], [4.603, 0.843, 12.846], [9.356, 9.048, 12.262], [2.232, 6.563, 5.927], [0.241, 2.154, 10.588], [5.452, 5.333, 9.844], [1.462, 8.1, 12.307], [8.377, 3.114, 10.071], [10.408, 7.844, 11.873], [7.074, 5.351, 5.497], [8.817, 5.601, 9.068], [9.517, 3.722, 12.321], [9.993, 3.36, 6.26], [0.379, 5.115, 10.462], [2.492, 1.156, 11.321], [3.708, 4.437, 5.972], [0.599, 10.163, 9.902], [3.584, 1.677, 6.58], [1.47, 4.587, 12.67], [7.146, 3.866, 6.166], [3.176, 4.241, 10.422], [2.991, 8.278, 10.261], [8.447, 9.998, 10.006], [3.009, 7.805, 11.824], [5.812, 2.971, 5.935], [4.957, 2.529, 17.346], [-0.313, 6.197, 23.023], [6.69, 6.197, 23.016], [3.19, -0.422, 21.545], [4.939, 2.243, 22.646], [6.69, -0.42, 21.547], [4.94, 3.713, 21.253], [8.442, 6.242, 21.06], [8.439, 2.242, 22.652], [6.154, 7.655, 18.221], [-0.333, 9.629, 17.336], [6.548, 5.045, 19.352], [1.242, 1.8, 15.601], [4.941, 6.241, 21.06], [8.44, 3.713, 21.262], [3.24, 3.747, 17.637], [8.723, 8.271, 17.284], [3.132, -0.201, 19.421], [6.478, 3.841, 17.73], [6.69, 4.828, 21.543], [6.686, 3.39, 23.073], [-0.246, -0.124, 19.259], [-0.31, 4.83, 21.548], [3.025, 9.066, 17.513], [1.012, 8.172, 17.948], [-0.14, 3.197, 15.667], [-0.154, 3.847, 17.759], [1.514, 6.437, 18.922], [3.319, 7.556, 18.806], [2.934, 8.03, 15.854], [1.436, 0.994, 21.063], [1.438, 8.966, 21.262], [8.406, 1.491, 19.03], [2.887, 3.434, 15.651], [4.868, -0.365, 17.422], [-0.312, -0.42, 21.548], [4.941, 0.99, 21.063], [4.947, 6.346, 18.985], [1.436, 6.244, 21.065], [-0.172, 5.214, 19.317], [3.19, 4.829, 21.544], [3.129, 5.071, 19.409], [3.191, 6.195, 23.018], [8.357, 0.344, 17.409], [8.439, 8.965, 21.257], [3.19, 3.388, 23.071], [6.592, 2.345, 19.193], [4.94, 8.962, 21.256], [4.932, 1.089, 18.912], [4.776, 5.148, 17.382], [6.706, -0.181, 19.369], [-0.311, 0.948, 23.023], [-0.097, 0.217, 15.568], [6.87, 9.306, 17.442], [1.439, 2.242, 22.648], [-0.248, 2.422, 19.224], [6.688, 8.639, 23.073], [-0.314, 8.64, 23.074], [1.74, 0.177, 17.212], [1.45, 2.607, 17.525], [1.54, 1.209, 19.041], [1.438, 7.492, 22.65], [3.19, 8.637, 23.072], [-0.31, 3.39, 23.076], [8.418, 3.272, 17.684], [6.69, 0.947, 23.022], [6.81, 4.494, 15.715], [3.189, 0.946, 23.017], [1.44, 3.715, 21.259], [8.439, 0.993, 21.066], [4.94, 7.491, 22.646], [8.438, 7.491, 22.646], [1.502, 5.194, 17.36], [4.812, 8.343, 15.016], [8.397, 3.531, 14.686], [4.216, 8.726, 12.502], [2.796, 5.864, 15.384], [6.405, 3.135, 12.549], [4.934, 3.878, 14.802], [3.258, 2.336, 19.179], [6.961, 6.653, 15.603], [6.808, 8.898, 15.422], [8.513, 10.068, 14.761], [8.619, 6.963, 18.986]]}, "run_times": ["melt and quench of 2 cells with the learned potential PET-MAD, 64 runs (156 atoms): 2,082 to 5,046 s each on 4 vCPUs (AMD EPYC, Intel Xeon).", "r²SCAN relaxation, 124 runs (156 atoms): 103 to 966 s each on 16 vCPUs (AMD EPYC, Intel Xeon).", "HSE06 single point, 4 runs (156 atoms): 426 to 676 s each on 16 vCPUs (AMD EPYC, Intel Xeon)."]}